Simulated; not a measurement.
{"formula": "La4ScAg5", "space_group": "P4/mmm", "property": "plasma frequency and Fermi velocity", "method": {"name": "r²SCAN", "program": "The DFT code and BoltzTraP2 26.3.1", "known_error": "In our tests on 28 metals, its plasma frequencies missed the measured ones by 13% in the median and were mostly too high, most of all in the magnets Fe and FeSn, at 1.7 and 2.6 times the measured."}, "notes": ["BoltzTraP2 interpolated the bands from 220 irreducible k-points. The sums over the Fermi surface are at 300 K, without spin–orbit coupling. The plasma frequency is Drude's, unscreened. All electrons are taken to have one mean free path λ, which isn't calculated. Correlations that make electrons heavier are left out."], "structure": {"cell": {"a": 3.691, "c": 19.095}, "sites": [["La", "2g", 0, 0, 0.1871], ["La", "2g", 0, 0, 0.3959], ["Sc", "1a", 0, 0, 0], ["Ag", "1d", 0.5, 0.5, 0.5], ["Ag", "2h", 0.5, 0.5, 0.0773], ["Ag", "2h", 0.5, 0.5, 0.2921]], "relaxed_in": "r²SCAN", "starting_structure": "a calculated one from the Alexandria database"}, "values": {"plasma_frequency_eV": 4.34, "rms_fermi_velocity_1e5_m_per_s": 4.74, "resistivity_times_mean_free_path_1e-16_ohm_m2": 13.2, "lowest_plasma_frequency_eV": 3.28, "highest_plasma_frequency_eV": 4.78, "resistivity_times_mean_free_path_along_best_axis_1e-16_ohm_m2": 11.2, "resistivity_times_mean_free_path_along_worst_axis_1e-16_ohm_m2": 20.8}, "ground_state": {"method": "r²SCAN", "program": "dft", "energy_above_hull_meV_per_atom": 28, "magnetic_order": "none"}, "notes_on_the_results": {"notes": ["The plasma frequency is 4.78 eV in the ab plane and 3.28 along c, with a root mean square of 4.34. On their own k-mesh, these sums have 0.83 states per eV and atom at the Fermi level.", "The resistivity times λ is 11.2 × 10⁻¹⁶ Ω m² in the ab plane and 20.8 along c, with a harmonic mean of 13.2."]}, "run_times": {"this_property": ["r²SCAN single point with band energies (10 atoms, 162 k-points, bands at 45 k-points): 28 s on 4 vCPUs (AMD EPYC).", "r²SCAN single point with band energies, 4 runs (10 atoms, 162 k-points): from 16 s (bands at 100 k-points) to 62 s (bands at 320 k-points) on 16 vCPUs, summing to 2.1 min.", "BoltzTraP2, band interpolation and Boltzmann transport, 3 runs (10 atoms): from 5 s (8 bands, 45 irreducible k-points) to 5 s (9 bands, 220 irreducible k-points) on 4 vCPUs (Intel Xeon), summing to 15 s.", "Together these used 36 vCPU-minutes."]}}